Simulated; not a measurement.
{"formula": "LiCeF5", "space_group": "I4_1/a", "property": "electric field gradients and quadrupole couplings", "method": {"name": "r²SCAN", "program": "dft", "known_error": "In our tests on 74 crystals, 83 quadrupole couplings of various elements lay typically 10% from the measured ones, and within 25% four times in five, though small ones can be far off."}, "notes": ["The gradients are for atoms at rest. Vzz is the tensor's principal value of largest size. A coupling is the size of eQVzz/h, for the isotope's tabulated quadrupole moment Q (Stone, IAEA, INDC(NDS)-0833, 2021). A site's number counts its element's sites in the structure's order.", "Spin–orbit coupling is left out, which can move the gradients at and beside Ce. In our tests it moved some heavy elements' by next to nothing, and Bi's in Bi₂Se₃ by over half.", "The remaining notes are on the crystal's structure and ground state.", "The gap of a halide in r²SCAN is typically 25 to 35% too narrow, by our tests."], "caution": "Some of these results are doubtful; see the notes after them.", "values": {"sites": {"Li": {"Vzz_1e21_V_per_m2": 0.085, "asymmetry": 1.0, "isotope": "7Li", "quadrupole_coupling_size_MHz": 0.083, "highest_NQR_line_MHz": 0.048}, "Ce": {"Vzz_1e21_V_per_m2": -12.7, "asymmetry": 0.95}, "F1": {"Vzz_1e21_V_per_m2": -3.87, "asymmetry": 0.92}, "F2": {"Vzz_1e21_V_per_m2": 3.87, "asymmetry": 0.34}, "F3": {"Vzz_1e21_V_per_m2": 6.47, "asymmetry": 0.24}, "F4": {"Vzz_1e21_V_per_m2": 3.76, "asymmetry": 0.56}, "F5": {"Vzz_1e21_V_per_m2": 6.69, "asymmetry": 0.12}}}, "structure": {"origin_choice": 2, "cell": {"a": 14.736, "c": 6.524}, "sites": [["Li", "16f", 0.0719, 0.1662, 0.2683], ["Ce", "16f", 0.0626, 0.0559, 0.7445], ["F", "16f", 0.0357, 0.0516, 0.3685], ["F", "16f", 0.0488, 0.1659, 0.9807], ["F", "16f", 0.0675, 0.3592, 0.6791], ["F", "16f", 0.0764, 0.4596, 0.0037], ["F", "16f", 0.1577, 0.4563, 0.3949]], "relaxed_in": "r²SCAN", "starting_structure": "a calculated one from the Materials Project"}, "ground_state": {"method": "r²SCAN", "program": "dft", "energy_above_hull_meV_per_atom": 0, "magnetic_order": "none"}, "notes_on_the_results": {"notes": ["Where the asymmetry is near 1, Vzz's sign and axis say little."]}, "run_times": {"this_property": ["r²SCAN single point with electric field gradients (56 atoms, 81 k-points): 59 s on 16 vCPUs (AMD EPYC)."]}}